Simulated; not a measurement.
{"formula": "Ba2LaTaO6", "space_group": "C2/m", "property": "Seebeck coefficient against doping and temperature", "of": {"carriers": "electrons"}, "method": {"name": "Boltzmann equation at a constant relaxation time, on r²SCAN's bands with spin–orbit coupling", "program": "The DFT code and BoltzTraP2 26.3.1"}, "notes": ["BoltzTraP2 interpolated the bands from 505 k-points that symmetry leaves distinct, and misses further points near the edges by about 2 meV.", "Each mass is that of one parabolic band with as many electrons and the same conductivity or Seebeck coefficient.", "While one sign of carrier conducts, the coefficient depends on how the relaxation time changes with energy, and not on its length. The second set of values has scattering in proportion to the density of states, which in doped crystals missed measurements by more, nearly always falling short, and sometimes had the wrong sign.", "Doping only moves the Fermi level in the static crystal's bands, which is crude at 10²¹ per cm³. Phonon drag and polarons are left out, and whether the crystal can be so doped or so heated isn't calculated.", "The remaining notes are on the crystal's structure and ground state.", "In a wide-gap oxide of Ti, V, Nb, Ta, Mo or W, the gap in r²SCAN is typically 0 to 15% below the measured edge of absorption, by our tests."], "caution": "Some of these results are doubtful; see the notes after them.", "values": {"net_doping_per_cm3": [1e+18, 1e+19, 1e+20, 1e+21], "seebeck_coefficient_microvolt_per_K": {"300 K": [-590, -392, -200, -73], "600 K": [-684, -486, -291, -128], "900 K": [-742, -544, -348, -167]}, "seebeck_coefficient_with_scattering_by_density_of_states_microvolt_per_K": {"300 K": [-546, -349, -168, -15], "600 K": [-628, -430, -235, -70], "900 K": [-680, -482, -286, -112]}, "seebeck_coefficient_by_axis_microvolt_per_K": {"best conducting": {"300 K": [-589, -392, -198, -58], "600 K": [-672, -474, -278, -112], "900 K": [-726, -527, -331, -151]}, "second": {"300 K": [-591, -393, -200, -63], "600 K": [-676, -478, -282, -116], "900 K": [-730, -532, -335, -154]}, "third": {"300 K": [-596, -402, -246, -184], "600 K": [-834, -636, -440, -215], "900 K": [-850, -651, -451, -232]}}, "conductivity_over_relaxation_time_1e18_per_ohm_m_s": {"300 K": [0.033, 0.33, 3.2, 28], "600 K": [0.03, 0.3, 3.0, 27], "900 K": [0.028, 0.28, 2.8, 26]}, "conductivity_over_relaxation_time_by_axis_1e18_per_ohm_m_s": {"best conducting": {"300 K": [0.052, 0.52, 5.1, 40], "600 K": [0.045, 0.45, 4.4, 37], "900 K": [0.039, 0.39, 3.9, 34]}, "second": {"300 K": [0.044, 0.44, 4.3, 36], "600 K": [0.039, 0.39, 3.9, 33], "900 K": [0.035, 0.35, 3.4, 30]}, "third": {"300 K": [0.0027, 0.027, 0.24, 8.7], "600 K": [0.0057, 0.058, 0.62, 12], "900 K": [0.0098, 0.099, 1.0, 14]}}, "fermi_level_above_the_conduction_band_bottom_eV": {"300 K": [-0.11, -0.05, 0.02, 0.16], "600 K": [-0.28, -0.16, -0.04, 0.14], "900 K": [-0.48, -0.3, -0.11, 0.11]}, "conductivity_mass_in_electron_masses": {"300 K": [0.86, 0.86, 0.88, 1.0], "600 K": [0.94, 0.94, 0.95, 1.0], "900 K": [1.0, 1.0, 1.0, 1.1]}, "seebeck_mass_in_electron_masses": {"300 K": [2.1, 2.1, 2.1, 2.5], "600 K": [2.2, 2.2, 2.2, 2.5], "900 K": [2.3, 2.3, 2.3, 2.4]}, "highest_power_factor_over_relaxation_time_1e10_W_per_m_K2_s": {"300 K": 15, "600 K": 45, "900 K": 72}, "doping_at_that_power_factor_per_cm3": {"300 K": 1e+21, "600 K": 1e+21, "900 K": 1e+21}, "seebeck_coefficient_at_that_power_factor_microvolt_per_K": {"300 K": -73, "600 K": -128, "900 K": -167}, "with_a_coefficient_of_at_least_100_microvolt_per_K": {"highest_power_factor_over_relaxation_time_1e10_W_per_m_K2_s": {"300 K": 14}, "doping_at_that_power_factor_per_cm3": {"300 K": 2e+20}, "seebeck_coefficient_at_that_power_factor_microvolt_per_K": {"300 K": -153}}, "gap_of_these_bands_eV": 4.11}, "structure": {"cell": {"a": 10.533, "b": 6.094, "c": 6.169, "beta": 125.14}, "sites": [["Ba", "4i", 0.2479, 0, 0.7412], ["La", "2a", 0, 0, 0], ["Ta", "2d", 0, 0.5, 0.5], ["O", "4i", 0.2738, 0, 0.2023], ["O", "8j", 0.0394, 0.269, 0.3145]], "relaxed_in": "r²SCAN", "starting_structure": "a calculated one from the Materials Project"}, "ground_state": {"method": "r²SCAN", "program": "dft", "energy_above_hull_meV_per_atom": 0, "magnetic_order": "none"}, "notes_on_the_results": {"notes": ["The bands have a gap of 4.11 eV, against a gap of 4.13 eV without spin–orbit coupling. r²SCAN puts empty f bands too low and filled ones too high, so these results would be unreliable if the narrow f bands of La lay near a band edge, which this calculation doesn't tell.", "Within 0.3 eV of their bottom, the conduction bands have minima at Γ (one valley), at the zone-boundary point k = (1, 0, 0) (one valley), at Γ (one valley, 0.15 eV higher) and at the zone-boundary point k = (0.5, 0.5, −0.5) (2 valleys, 0.15 eV higher). Here k is in the reciprocal axes of the conventional cell. Valleys with a barrier of under 15 meV between them count as one.", "The values without an axis are for grains of all orientations side by side. In so low a symmetry the axes are the conductivity's principal ones, which are found anew at each doping and temperature. It can conduct under 5% as well along the third as it does at best, so the coefficient there is of little use.", "The highest power factor is sought among the dopings of 10¹⁷ to 10²¹ per cm³ that give the coefficient the carriers' own sign, and leave the Fermi level within 0.5 eV of the gap. At 300, 600 and 900 K it is still rising at one of those limits. At 300 K its coefficient is under 100 μV/K in size, so the carriers' own conduction of heat would leave a poor thermoelectric."], "on_the_method": {"known_error": "In our only tests with gaps over 1 eV in r²SCAN, on three oxides and TiCoSb, whose gaps reach 2.2 eV, it fell short of all 14 measured coefficients, typically by a third."}}, "run_times": {"this_property": ["r²SCAN+SOC single point with band energies, 3 runs (10 atoms, 60 k-points): from 17 s (bands at 68 k-points) to 37 s (bands at 301 k-points) on 16 vCPUs (AMD EPYC), summing to 83 s.", "BoltzTraP2, band interpolation and Boltzmann transport (10 atoms, 15 bands, 505 irreducible k-points): 11 s on 4 vCPUs (AMD EPYC).", "BoltzTraP2, band interpolation and search for valleys (10 atoms, 15 bands, 505 irreducible k-points): 5 s on 4 vCPUs (AMD EPYC).", "Together these used 23 vCPU-minutes."]}}